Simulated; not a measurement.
{"formula": "Ba4GaSb4", "space_group": "P4_2/nmc", "property": "orbital make-up of the electronic states", "method": {"name": "r²SCAN+rVV10, with Löwdin's projections of the states", "program": "our DFT code", "known_error": "In our tests on 61 crystals, our DFT code and VASP agreed within 0.05 eV on a centre and 1 point on a share nine times in ten, but another choice of orbitals often changes a share by 10 to 60% of itself, and typically moves a centre by 0.1 eV, or by 0.3 for an early metal's d and 0.7 for a metal's p."}, "notes": ["Our DFT code projects the states on free atoms' orbitals, made orthogonal by Löwdin's method, and our own script averages over energy, so counts and shares are approximate.", "A shell's centre is the mean energy of the middle 80% of its filled states, over all its element's atoms, and its marks are the means around their 10% and 90% points. Its count includes its share of the bonds, so a formally empty shell has one too.", "Energies are from the Fermi level, and states are counted down to −17 eV. A shell may have gaps between its marks, so its centre is a mean and needn't be a level. Weight in a distant band can pull a mark far out, and the centre too.", "Densities of states are of both spins, and are converged to about 5%, except beside narrow peaks and in dips. Those at the Fermi level are averaged over about 0.1 eV, so beside a steep edge they take in its tail.", "The rest of the states lies in shells that aren't named, such as most elements' outer s, or in no orbital, as between the atoms. Most metals' empty p shells aren't projected on, so their neighbours' counts and shares take in part of that weight.", "The empty d shell of Ba is projected on for the shares, and not for the counts.", "The d shell of Ba is wide enough to take in part of the neighbours' states, so its weight at the Fermi level can be too high.", "These states are calculated without spin–orbit coupling, which would split Ba 5p and Sb 5p."], "values": {"filled_shells": {"Ba 5p": {"electrons_per_atom": 6.0, "centre_eV": -13.2, "lower_mark_eV": -13.4, "upper_mark_eV": -12.9}, "Ga 4s": {"electrons_per_atom": 1.2, "centre_eV": -6.59, "lower_mark_eV": -9.6, "upper_mark_eV": -5.0}, "Ga 4p": {"electrons_per_atom": 2.2, "centre_eV": null, "lower_mark_eV": null, "upper_mark_eV": -1.5}, "Sb 5s": {"electrons_per_atom": 1.7, "centre_eV": -8.16, "lower_mark_eV": -9.3, "upper_mark_eV": -6.1}, "Sb 5p": {"electrons_per_atom": 4.4, "centre_eV": -1.09, "lower_mark_eV": -3.0, "upper_mark_eV": -0.2}}, "states_at_the_fermi_level_per_eV_per_atom": 0.58, "mean_states_per_eV_per_atom_in_ranges_from_the_fermi_level": {"−1.5 to 0 eV": 1.11, "−0.3 to 0 eV": 0.92, "0 to 0.3 eV": 0.36, "0 to 1.5 eV": 0.16}, "shares_at_the_fermi_level_percent": {"Sb 5p": 81, "Ba 5d": 16, "the rest": 3}, "states_at_the_fermi_level_per_eV_per_atom_of_its_element": {"Ba 5d": 0.2, "Ga 4s": 0.001, "Ga 4p": 0.011, "Sb 5s": 0.006, "Sb 5p": 1.05}}, "structure": {"origin_choice": 2, "cell": {"a": 9.941, "c": 7.161}, "sites": [["Ba", "8g", 0.25, 0.0136, 0.5507], ["Ga", "2a", 0.75, 0.25, 0.75], ["Sb", "8g", 0.25, 0.5194, 0.0459]], "relaxed_in": "r²SCAN+rVV10", "starting_structure": "a calculated one from the Alexandria database"}, "ground_state": {"method": "r²SCAN+rVV10", "program": "our DFT code", "energy_above_hull_meV_per_atom": 47, "magnetic_order": "none"}, "notes_on_the_results": {"notes": ["Part of Ga 4p lies far down, among the s bands, which pull its lower mark down to −9.4 eV, and can pull its centre too, which comes out at −3.93 eV, so neither is given as a value.", "Within 1.5 eV of the Fermi level the density of states, per eV and atom and averaged over about 0.1 eV, is highest (1.52) at −0.40 eV. It stays above half of that from −1.43 to −0.08 eV. Unaveraged, it is under 0.002, as in a gap or a very light band, from about +0.38 to +0.68 eV."]}, "run_times": {"this_property": ["Our DFT code, r²SCAN+rVV10 single point with density of states, 2 runs (18 atoms, 80 k-points, 441-point k-mesh for the density of states): 54 s each on 16 vCPUs (AMD EPYC).", "Of these, the runs added for the analysis of the shells (methods run: r²SCAN+rVV10) used 14 vCPU-minutes.", "Of these, the runs added for the analysis of the Fermi level (methods run: r²SCAN+rVV10) used 14 vCPU-minutes.", "A calculation may also rest on runs that weren't added for it."]}}